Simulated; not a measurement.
{"formula": "Ca5TaN4F2", "space_group": "Amm2", "property": "dielectric response", "method": {"name": "PBEsol perturbation theory, at 0 K", "program": "dft", "known_error": "In our tests of PBEsol on magnetic insulators, nearly all with a U, the electronic permittivity was typically 17% above the measured one (17 crystals, whose mean errors ran from 5 to 40%), and the static one typically 15% off, mostly too high, and at worst by about 43% (19, many measured at room temperature)."}, "notes": ["The values leave out spin–orbit coupling.", "The remaining notes are on the crystal's structure and ground state.", "r²SCAN can choose the wrong magnetic order, or give one to a crystal that really has none."], "caution": "The crystal's structure or ground state is in some doubt; see the notes after the results.", "values": {"static_permittivity": null, "electronic_permittivity": null, "ionic_permittivity": null, "refractive_index": null, "principal_refractive_indices": null, "birefringence": null, "reflectance_below_the_gap": null, "electronic_polarisability_Å3_per_formula_unit": null, "static_permittivity_tensor": null, "electronic_permittivity_tensor": null, "born_charges_e": null, "infrared_active_frequencies_cm-1": null, "permittivity_that_each_adds": null, "other_optical_frequencies_cm-1": null, "highest_polar_longitudinal_frequency_cm-1": null}, "structure": {"cell": {"a": 6.943, "b": 9.636, "c": 5.789}, "sites": [["Ca", "2a", 0, 0, 0], ["Ca", "8f", 0.2705, 0.1762, 0.4983], ["Ta", "2b", 0.5, 0, 0.0085], ["N", "4c", 0.2759, 0, 0.2105], ["N", "4e", 0.5, 0.1669, 0.8122], ["F", "4d", 0, 0.2226, 0.8186]], "relaxed_in": "r²SCAN", "starting_structure": "a calculated one from the Alexandria database"}, "ground_state": {"method": "r²SCAN", "program": "dft", "energy_above_hull_meV_per_atom": 82, "magnetic_order": "ferromagnetic", "kind_of_order_is_decided_in_this_method": false}, "notes_on_the_results": {"notes": ["No permittivity is given. In r²SCAN the gap is under 0.3 eV, so the crystal was relaxed again in PBEsol. These results are for that crystal, and the structure that is given is the one from which it began. The new cell is 1.7% smaller. In PBEsol the crystal has no gap, so it screens a steady field completely.", "The remaining notes are on the crystal's structure and ground state.", "The magnetic order is undecided, since a rougher run with opposed spins, which are slight within the atomic spheres, ended near or below parallel spins and wasn't followed up.", "In r²SCAN, a gap as narrow as this crystal's is often half the real one, or less."]}, "run_times": {"this_property": ["PBEsol single point (12 atoms, 48 k-points, spin-polarised): 12 s on 4 vCPUs (Intel Xeon).", "PBEsol single point (12 atoms, 480 k-points, spin-polarised): 23 s on 16 vCPUs (Intel Xeon).", "PBEsol relaxation (12 atoms, 192 k-points, spin-polarised, 6 steps): 19 s on 16 vCPUs (Intel Xeon).", "PBEsol single point with band energies, 4 runs (12 atoms, 480 k-points, spin-polarised): from 22 s (bands at 10 k-points) to 50 s (bands at 654 k-points) on 16 vCPUs (Intel Xeon), summing to 2.4 min.", "Together these used 51 vCPU-minutes."]}}